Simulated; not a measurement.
{"formula": "BaCaAg2As2", "space_group": "P-3m1", "property": "infrared spectrum", "method": {"name": "r²SCAN+rVV10, from the harmonic vibrations at Γ and the Born charges, with the response to a field in r²SCAN", "program": "dft", "known_error": "In our tests of r²SCAN on 200 measured infrared and Raman lines of 41 crystals, half of the frequencies were within 1.6% and nine in ten within 7%, soft ones worst, but no intensity was compared with a measurement."}, "notes": ["By symmetry, the optical modes are 2A1g + 2Eg, seen in Raman spectra alone; and 3A2u + 3Eu, seen in infrared spectra alone.", "Only a few kinds of bond are examined in naming a mode's motion, so it may also stretch others.", "The lines are at their harmonic, transverse frequencies. Stability away from Γ wasn't calculated. Intensities are areas, averaged over directions and for a mole of the formula as it's written. A relative one has the largest as 100, and is null where symmetry forbids the line. Brackets give the direction of the field that is absorbed. Only the main shares of the kinetic energy are given."], "caution": "The crystal's structure or ground state is in some doubt; see the notes after the results.", "structure": {"cell": {"a": 4.533, "c": 8.227}, "sites": [["Ba", "1a", 0, 0, 0], ["Ca", "1b", 0, 0, 0.5], ["Ag", "2d", "1/3", "2/3", 0.2897], ["As", "2d", "1/3", "2/3", 0.7307]], "relaxed_in": "r²SCAN+rVV10", "starting_structure": "a calculated one from the Alexandria database"}, "values": {"infrared_active_lines": 6, "strongest_line_cm-1": 173, "its_intensity_km_per_mol": 671, "total_intensity_km_per_mol": 1543, "highest_polar_longitudinal_frequency_cm-1": 216, "lines": [{"frequency_cm-1": 41, "symmetry": "A2u (∥ c)", "relative_intensity": 32, "raman_active": false, "kinetic_energy": "As 64%, Ag 34%"}, {"frequency_cm-1": 69, "symmetry": "Eg", "relative_intensity": null, "raman_active": true, "kinetic_energy": "Ag 67%, As 33%"}, {"frequency_cm-1": 70, "symmetry": "A1g", "relative_intensity": null, "raman_active": true, "kinetic_energy": "Ag 100%"}, {"frequency_cm-1": 80, "symmetry": "Eu (⊥ c)", "relative_intensity": 7, "raman_active": false, "kinetic_energy": "Ba 74%, Ag 16%"}, {"frequency_cm-1": 110, "symmetry": "A2u (∥ c)", "relative_intensity": 26, "raman_active": false, "kinetic_energy": "Ba 66%, Ag 25%"}, {"frequency_cm-1": 112, "symmetry": "A1g", "relative_intensity": null, "raman_active": true, "kinetic_energy": "As 100%"}, {"frequency_cm-1": 153, "symmetry": "Eu (⊥ c)", "relative_intensity": 50, "raman_active": false, "kinetic_energy": "Ca 87%"}, {"frequency_cm-1": 173, "symmetry": "Eu (⊥ c)", "relative_intensity": 100, "raman_active": false, "kinetic_energy": "As 65%, Ag 34%", "motion": "stretches Ag–As"}, {"frequency_cm-1": 179, "symmetry": "Eg", "relative_intensity": null, "raman_active": true, "kinetic_energy": "As 67%, Ag 33%", "motion": "stretches Ag–As"}, {"frequency_cm-1": 204, "symmetry": "A2u (∥ c)", "relative_intensity": 14, "raman_active": false, "kinetic_energy": "Ca 90%"}]}, "ground_state": {"method": "r²SCAN+rVV10", "program": "dft", "energy_above_hull_meV_per_atom": 18, "magnetic_order": "none"}, "notes_on_the_results": {"notes": ["The Born charges, as means over directions and each element's atoms, are 2.83 for Ba, 2.35 for Ca, 0.83 for Ag and −3.42 for As. A line's dipole needn't follow from the mean Born charges, since their principal values run from 2.41 to 3.67 for Ba and from 0.32 to 1.08 for Ag.", "The remaining notes are on the crystal's structure and ground state.", "In r²SCAN+rVV10, a gap as narrow as this crystal's is often half the real one, or less."]}, "run_times": {"this_property": ["r²SCAN+rVV10 finite-difference Γ-point phonons with their ground state, 2 runs (6 atoms): 27 s (320 k-points) and 75 s (1,352 k-points) on 16 vCPUs (AMD EPYC).", "r²SCAN DFPT permittivity and Born charges with their ground state (6 atoms, 320 k-points, further k-points of its own for the field's response): 71 s on 16 vCPUs (AMD EPYC).", "Together these used 46 vCPU-minutes."]}}